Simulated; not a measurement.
{"step": "AlClI3* → AlI3* + Cl*", "face": "γ-TiAl(110)", "about": "Part of a network of reactions for the thermal atomic layer deposition of TiAl on itself. The slab was cut from the crystal at rev-vdW-DF2's lattice (a = 2.808, c = 4.064 Å), and is 8.4 Å thick, with its lowest 57% of atoms held and Al outermost. Its indices are those of the usual four-atom cell, whose a is √2 times that one. In rev-vdW-DF2 it had the lowest surface energy, by only 1 to 3%, of 8 endings of 5 low-index faces that aren't polar, each in its smallest cell, at chemical potentials midway between those of the film's equilibria with its two neighbouring solids. In rev-vdW-DF2's tests of this slab with Cl, CO and an adatom, a finer k-mesh than the energies' moved an energy of adsorption by up to 0.02 eV (1.3%), a wider cell (where the site was the same) by 0.02 eV (1.4%), and more held layers by 0.09 eV (6.0%), where the percentages are of those energies' mean size. The film is taken to be this form of the crystal, though it may grow in another, or be amorphous. The clean slab has no moment in rev-vdW-DF2, but r²SCAN+rVV10 has a magnetic state that is 5 meV an atom lower, which isn't used.", "method": "Plane-wave PAW DFT in our DFT code. rev-vdW-DF2 made the structures and vibrations, from starts that learned potentials proposed, and r²SCAN+rVV10, optB88-vdW and RPBE are single points on those structures. optB88-vdW is close kin to rev-vdW-DF2, so their agreement shows little, and RPBE has no dispersion, so it binds large fragments too weakly. A star marks what is adsorbed. Each fragment is alone in its cell on a clean face, where a film that grows is crowded and rough. Energies are electronic, with no zero-point energy unless they say so. The slab is Al48Ti36, with its lowest 48 atoms held, in a cell of 1.37 nm² by 25 Å, with a dipole correction. Its k-mesh is 2×2 shifted for structures and 3×3 for energies, which are extrapolated from a Gaussian smearing of 0.2 eV. Each energy had a search for lower electronic states. rev-vdW-DF2's also tested for a magnet, and the other methods have spin only where it found one. Wavenumbers are with the slab held still, so by the reduced mass the stretch of a bond to one of its atoms is too low, by up to about half where that atom is much the lighter. Reactants and products are each at their lowest found, and apart, from runs that aren't among those timed here. For a metal complex that any cycle doses, a whole silane, H2, O2, O3 and N2O, that is only among the forms in which it lands from the gas. Atoms count as bonded within 1.22 times the sum of their covalent radii plus 0.1 Å, and hollows of different stacking aren't told apart.", "search": "The learned potential PET-MAD began 36 scans and 80 guesses with the bonds half made, and refined the lowest. DFT tried 1 of the lowest paths, and a lower one may exist. Moves between sites and conformers are taken to be faster than the step. One calculator jumped between all these structures, which is the likely cause of any warning on its trajectory's energy.", "known_errors": ["Against 15 barriers of small molecules on Ru, Rh, Ir and NiAl, derived from measurements (three are those of functionals that match molecular beams, one of them RPBE), the mean absolute error was 0.41 eV (46% of the mean size) in rev-vdW-DF2, 0.50 (55%) in r²SCAN+rVV10, 0.35 (39%) in optB88-vdW and 0.16 (18%) in RPBE. On average rev-vdW-DF2 put the 7 from the gas 0.56 eV (77%) too low, the 5 splittings on the surface 0.29 eV (31%) too low and the 3 recombinations 0.28 eV (22%) too high. In rev-vdW-DF2, 29 differences between them of over 0.2 eV (0.87 on average) were 58% off, and 86% had the right sign. So rev-vdW-DF2 missed our pass mark (0.2 eV and 25%, with differences under 50% off and 85% right in sign). RPBE met it. Trends between faces are barely tested. No measured case had a halogen, a precursor or a large ligand, or was on Mo or a silicide.", "In all 26 whole reactions that were checked against tabulated enthalpies (of metal halides, carbonyls and RuO₄), all four methods put the way from the gaseous precursor to the film too far uphill, by a mean 1.6 to 1.9 eV a molecule (47% to 57% of the mean size). Their spread doesn't show this error, and how it's shared among the steps is unknown.", "A random 162 steps were searched again on PET-MAD alone, about three times as hard and from another seed. In rev-vdW-DF2 its top was over 0.1 eV lower (about 14% of a typical barrier) in 24, and that much higher in 11. Only 10 of the lower ones were converged saddles that lead to the products, and those were at most 0.5 eV lower.", "As a test of the program alone, VASP made r²SCAN+rVV10 single points on the same structures for 1099 steps of smaller fragments without spin. Its barriers differed from our DFT code's by a mean 0.004 eV (0.6% of their mean size), and by at most 0.03."], "outcome": "The top is a saddle that was converged on DFT's forces, with a negative curvature along its mode. DFT relaxations from its two sides gave the structures before and after it. Those could stop at 0.05 eV/Å, so either may be a shelf and no true minimum. The Al–Cl distance is already 2.88 Å in the minimum before this saddle, as such a bond is stretched in the reactant too.", "top_above_the_reactants_eV": {"rev-vdW-DF2": 0.04, "r²SCAN+rVV10": 0.04, "optB88-vdW": 0.02, "RPBE": 0.01, "range": "0.03 eV, of values near zero (0.02 eV without RPBE)"}, "rates": {"about": "By transition-state theory, at kT/h over the highest in free energy of the top and the two sides, with no tunnelling, diffusion or count of equivalent paths. Where two fragments meet, a constant is per site, and is to be multiplied by both coverages. The adsorbate's atoms vibrate harmonically on a rigid slab, with imaginary modes and those under 50 cm⁻¹ raised to that, which understates the entropy of what is loosely bound.", "°C": [200, 300, 400], "forward": {"rev-vdW-DF2_zero_point_change_to_the_top_eV": 0.0, "rev-vdW-DF2_prefactor_over_the_top_at_300_°C_per_s": "1.4e+12", "log10_rate_constant_per_s": {"rev-vdW-DF2": [11.8, 11.8, 11.9], "r²SCAN+rVV10": [11.8, 11.8, 11.9], "optB88-vdW": [11.9, 12.0, 12.0], "RPBE": [12.1, 12.1, 12.1], "range": [0.3, 0.3, 0.2], "range_without_RPBE": [0.1, 0.2, 0.1]}}}, "in_rev-vdW-DF2": {"apart": {"AlClI3*": "Al to 2 Al and 2 Ti; Cl to 1 Al and 2 Ti; I to 1 Al (×2); I to 2 Al and 2 Ti", "Cl*": "Cl to 2 Al"}, "along_the_path": {"before": {"eV_against_the_top_on_the_structures_mesh": -0.02, "parting_Al1–Cl2_Å": 2.88, "bonded": "Al to 2 Al and 2 Ti; Cl to 1 Al and 2 Ti; I to 1 Al (×2); I to 2 Al and 2 Ti"}, "top": {"eV_against_the_top_on_the_structures_mesh": 0.0, "parting_Al1–Cl2_Å": 2.99, "bonded": "Al to 2 Al and 2 Ti; Cl to 1 Al and 2 Ti; I to 1 Al (×2); I to 2 Al"}, "after": {"eV_against_the_top_on_the_structures_mesh": -0.79, "parting_Al1–Cl2_Å": 4.13, "bonded": "Al to 4 Al and 1 Ti; Cl to 1 Al and 2 Ti; I to 1 Al (×3)"}}, "at_the_top": {"bonds_to_the_slab_Å": {"Al1–Al(s)": [2.74, 2.74], "Al1–Ti(s)": [2.83, 2.94], "Cl2–Al(s)": [2.31], "Cl2–Ti(s)": [2.65, 2.65], "I3–Al(s)": [3.06], "I4–Al(s)": [2.83, 3.22], "I5–Al(s)": [2.95]}, "own_bonds_Å": {"Al1–I3": 2.66, "Al1–I4": 2.83, "Al1–I5": 2.69}, "bader_charge_e": -2.03, "bader_charges_e": {"Al1": 0.9, "Cl2": -0.9, "I3": -0.68, "I4": -0.65, "I5": -0.69}, "work_function_eV": {"clean": 4.29, "with_it": 4.4}, "d_band_centre_of_the_bonded_atoms_when_clean_eV": 1.13, "largest_move_of_a_slab_atom_Å": 0.6, "wavenumbers_cm-1": "3 30 32 42 57 59 69 81 94 142 146 173 215 271 300", "structure_Å": "Al1 0.00 0.00 1.48; Cl2 0.42 2.93 1.06; I3 -2.03 0.66 3.06; I4 -0.28 -2.76 2.01; I5 2.15 0.26 3.07; Ti(s) 0.02 -1.25 -1.07; Ti(s) 0.04 1.43 -1.09; Al(s) 2.40 0.01 0.14; Al(s) -2.35 0.14 0.06; Ti(s) -0.02 4.20 -1.22; Al(s) 2.57 2.87 0.20; Al(s) 2.21 -2.78 -0.04; Al(s) -2.29 -2.69 0.02"}}, "notes": ["AlI3* has no energy, as it relaxed to AlI2* + I*.", "Past the top further bonds part, to give AlI2* + Cl* + I*, so the path doesn't end at the equation's products, and any backward rate follows only from detailed balance."], "doubts": ["Some of these results are doubtful; see the notes after them."], "notes_on_the_results": {"doubts": ["AlClI3* is 0.14 eV higher in rev-vdW-DF2 in the lowest pose found with no bond past the usual limit.", "On a rigid slab the saddle has no imaginary mode, so its lowest one is left out of the rates."]}, "run_times": ["a search for a fragment's poses with the learned potential PET-MAD (89 atoms): 586 s on 16 vCPUs (AMD EPYC).", "a search for a step's saddles with the learned potential PET-MAD (89 atoms): 3,486 s on 16 vCPUs (AMD EPYC).", "rev-vdW-DF2 search for a saddle and its ends in our DFT code, with the learned potential PET-MAD choosing the steps, 2 runs (89 atoms): 420 to 5,829 s each on 16 vCPUs (Intel Xeon).", "rev-vdW-DF2 relaxation of a slab in our DFT code (84 atoms): 24 s on 16 vCPUs (AMD EPYC).", "rev-vdW-DF2 single point on a slab in our DFT code, with a search for lower electronic states, 3 runs (84 to 89 atoms): 22 to 262 s each on 16 vCPUs (AMD EPYC).", "r²SCAN+rVV10 single point on a slab in our DFT code, with a search for lower electronic states, 2 runs (84 to 89 atoms): 85 to 134 s each on 16 vCPUs (AMD EPYC).", "optB88-vdW single point on a slab in our DFT code, with a search for lower electronic states, 2 runs (84 to 89 atoms): 35 to 39 s each on 16 vCPUs (AMD EPYC).", "RPBE single point on a slab in our DFT code, with a search for lower electronic states, 2 runs (84 to 89 atoms): 26 to 44 s each on 16 vCPUs (AMD EPYC).", "rev-vdW-DF2 force constants of an adsorbate by finite differences in our DFT code (89 atoms): 370 s on 16 vCPUs (AMD EPYC)."]}